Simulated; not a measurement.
{"formula": "Sr6MgAl", "space_group": "I4/mmm", "property": "Bader charges", "method": {"name": "r²SCAN, with Bader's analysis of the density", "program": "our DFT code", "known_error": "In our tests on over 100 crystals, our DFT code's and VASP's mean charges of an element differed by 0.01 e in the median, and by about 0.3 e at most, in perchlorates, where our DFT code's match a calculation with all the electrons."}, "notes": ["Sites are numbered by element in the order of the structure's list, and are given only where an element's atoms differ by 0.05 e or more.", "A Bader charge is not an oxidation state: in a salt it's usually smaller, and in an alloy it also counts how the atoms share the space.", "Our own script averages the atoms' charges, and gives any maximum of the density on a bond between two like atoms of a non-metal or metalloid to those atoms.", "Electrons between the atoms, as in an electride, count as an atom's unless the density has a maximum there."], "structure": {"cell": {"a": 5.833, "c": 20.985}, "sites": [["Sr", "4e", 0, 0, 0.2497], ["Sr", "8g", 0, 0.5, 0.094], ["Mg", "2a", 0, 0, 0], ["Al", "2b", 0, 0, 0.5]], "relaxed_in": "r²SCAN", "starting_structure": "a calculated one from the Alexandria database"}, "values": {"mean_charges_e": {"Sr": 0.63, "Mg": -1.51, "Al": -2.28}, "charges_of_unlike_sites_e": {"Sr1": -0.15, "Sr2": 1.03}, "mean_basin_volumes_Å3": {"Sr": 39.8, "Mg": 55.8, "Al": 62.2}}, "ground_state": {"method": "r²SCAN", "program": "our DFT code", "energy_above_hull_meV_per_atom": 48, "magnetic_order": "none"}, "run_times": {"this_property": ["Our DFT code, r²SCAN single point with Bader charges (8 atoms, 243 k-points): 19 s on 4 vCPUs (AMD EPYC)."]}}